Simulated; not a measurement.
{"reaction": "WO2Cl2 + NH3 → WO2Cl(NH2) + HCl", "what": "Exchange of Cl in dichlorodioxotungsten with NH3, in the gas", "ligands": {"NH2": "amido"}, "about": "Each species is calculated as one uncharged molecule in vacuum, in its lowest form found, whatever its form in a real solid, liquid or vapour. Molecules are chosen to fill series, and some have never been made.", "series": ["Exchange of Cl in MO2Cl2 with NH3, in the gas", "Exchange of X in WO2X2 with NH3, in the gas", "Exchange of Cl in WO2Cl2 with a co-reactant, in the gas"], "method": {"program": "The DFT code, in Gaussian basis sets, with all electrons and scalar relativity (X2C).", "structures": "Shapes, conformers and spins were searched with the learned potential OrbMol-v2. The lowest few of each spin were then relaxed in PBE0-D3(BJ), which also gave the harmonic vibrations. That used x2c-TZVPPall on C and H, and the energies' basis on other atoms.", "energies": "Single points on those structures, each with a search for lower electronic states, in x2c-TZVPPall (quadruple zeta from K on) with added diffuse functions, and with no counterpoise correction. Open shells are unrestricted, and so is a singlet where that lowers it. Each species has the spin that is lowest in ωB97M-V, which is the main method. ωB97M(2) is a double hybrid.", "CCSD(T)": "On restricted Hartree–Fock orbitals, in x2c-TZVPPall, plus MP2's change on going to x2c-QZVPPall with added diffuse functions. Hf to Hg instead have cc-pwCVTZ-PP and cc-pwCVQZ-PP, with core potentials. The valence is correlated, with any shells just under it, and the rest is frozen. It isn't extrapolated to a complete basis.", "thermal_terms": "An ideal gas at 1 bar, of rigid rotors with PBE0-D3(BJ)'s unscaled harmonic vibrations. The entropy of modes under about 100 cm⁻¹ is damped by Grimme's formula. Only one conformer counts, so entropies and free energies of floppy molecules are rough. All the methods share these terms, and the spin–orbit shift.", "charges_and_bond_orders": "Intrinsic charges and spin populations come from the DFT code's own form of intrinsic atomic orbitals, and bond orders are Wiberg–Mayer indices in similar orbitals.", "spin_orbit_coupling": "Its shift is that of self-consistent two-component PBE0, in a triple-zeta basis with spin–orbit core potentials on heavy atoms. A light degenerate radical has its first-order lowering instead, and a free F, Cl or Br atom has its hydride's shift plus that lowering (an atom's from the DFT code's built-in PBE atom)."}, "check_against_measurements": "This reaction counts as unchecked, as the check had too few cases like it. On 30 measured exchange enthalpies (nearly all the mean, per ligand, of replacing all of a centre's halides, methyls or hydrides with HF or water), ωB97M-V is off by a mean of 5 kJ/mol (11%), and passes the marks that were set beforehand.", "check_of_the_search": "Of 139 random reactions that were searched again, with 2.5 times the effort and other random starts, 0 of 263 species and 2 of 32 saddles came out over 4 kJ/mol lower. The largest fall in a barrier was 41 kJ/mol (13%). The reaction enthalpies moved by a mean of 0.1 kJ/mol (0.04%). That leaves out 1 whose repeat hadn't ended.", "products_less_reactants": {"enthalpy_at_298_K_kJ_per_mol": {"ωB97M-V": 27.2, "PBE0-D3(BJ)": 30.6, "r²SCAN-D4": 33.7, "ωB97M(2)": 33.6, "CCSD(T)": 31.5}, "agreement": "The 5 values agree on its sign. They span 7 kJ/mol, or 24% of ωB97M-V's.", "its_parts_kJ_per_mol": {"ωB97M-V electronic energy": 36.3, "spin–orbit shift": -0.2, "PBE0-D3(BJ) zero-point energy": -8.6, "heating to 298 K": -0.3}, "PBE0-D3(BJ)_entropy_at_298_K_J_per_mol_K": -1, "ωB97M-V_Gibbs_energy_at_1_bar_kJ_per_mol": {"298 K": 27, "500 K": 27, "700 K": 25}, "D3(BJ)_dispersion's_part_of_PBE0's_value_kJ_per_mol": -0.1}, "barrier": {"path": "One step, in the reactant's spin, in which one molecule of the co-reactant binds to the centre, and passes a hydrogen to the leaving ligand's donor atom. No other mechanism was searched, and one may be faster. Any complex of the two reactants isn't calculated here. Where a Lewis acid meets a base such as NH3 or H2O, the barrier from their complex can be higher by 100 kJ/mol or more.", "search": "It's the lowest found in 16 tries with the learned potential OrbMol-v2, refined in PBE0-D3(BJ). It was followed downhill to both sides in PBE0-D3(BJ) too.", "check_against_measurements": "This kind of step is unchecked, as the check had no such case. A check on 9 measured activation energies (of β-hydride elimination from alkyls of B, Al and Ga, and of the decay of SiH4, Si2H6 and GeH4) missed its marks, as only 5 gave a saddle in PBE0. With ωB97M-V added for such saddles, 9 of the same cases give one, and ωB97M-V is off by a mean of 10 kJ/mol (6.3%), and most on Si2H6, whose saddle lies under its products. Its changes between like molecules are 83% off, and too few are clear for a verdict.", "from_the_separate_reactants_to_the_saddle_without_tunnelling": {"enthalpy_at_298_K_kJ_per_mol": {"ωB97M-V": 61.3, "PBE0-D3(BJ)": 52.0, "r²SCAN-D4": 51.2, "ωB97M(2)": 62.7, "CCSD(T)": 63.5}, "agreement": "The 5 values agree on its sign. They span 12 kJ/mol, or 20% of ωB97M-V's.", "its_parts_kJ_per_mol": {"ωB97M-V electronic energy": 72.2, "spin–orbit shift": 0.1, "PBE0-D3(BJ) zero-point energy": -6.6, "heating to 298 K": -4.4}, "PBE0-D3(BJ)_entropy_at_298_K_J_per_mol_K": -141, "ωB97M-V_Gibbs_energy_at_1_bar_kJ_per_mol": {"298 K": 103, "500 K": 133, "700 K": 162}, "D3(BJ)_dispersion's_part_of_PBE0's_value_kJ_per_mol": -9.8}, "saddle_in_PBE0-D3(BJ)": {"imaginary_wavenumber_cm⁻¹": 491, "breaking": [{"bond": "N–H", "length_Å": 1.439, "order": 0.32}, {"bond": "W–Cl", "length_Å": 3.076, "order": 0.14}], "forming": [{"bond": "Cl–H", "length_Å": 1.437, "order": 0.6}, {"bond": "W–N", "length_Å": 2.034, "order": 0.72}], "moving_hydrogen's_intrinsic_charge_e": 0.24, "centre's_intrinsic_charge_e": 1.75, "atoms_Å": "W 0.000 0.000 0.000; O 0.585 1.056 -1.174; O -0.122 0.912 1.415; Cl 1.489 -1.606 0.555; Cl -0.622 -2.116 -2.144; N -1.955 -0.350 -0.436; H -1.576 -1.404 -1.340; H -2.402 0.342 -1.028; H -2.566 -0.542 0.350"}}, "rates": {"method": "Transition-state theory for this one path, with no tunnelling or recrossing, for a free precursor molecule in 100 Pa of the co-reactant. It's capped where the step or its reverse would outrun the collisions of hard spheres 5 Å across. Where the two bind by over about 90 kJ/mol, most of the precursor can be held as their complex, and reacts more slowly than this. It's the forward rate alone, in the high-pressure limit, so a small molecule at a reactor's pressure can be far slower, and a surface far faster. The rates aren't checked against measurements, and an error of 10 kJ/mol changes one 8-fold at 300 °C. The methods share their entropies, whose error can be tenfold too, and isn't in the spread.", "200 °C": {"log10_of_the_rate_per_s": {"ωB97M-V": -4.2, "PBE0-D3(BJ)": -3.2, "r²SCAN-D4": -3.1, "ωB97M(2)": -4.4, "CCSD(T)": -4.5}, "spread_across_methods_in_powers_of_ten": 1.4, "in_ωB97M-V": {"set_by": "the saddle", "ΔH_kJ_per_mol": 62, "log10_of_the_prefactor_of_exp(−ΔH/RT)_per_s": 2.6}}, "300 °C": {"log10_of_the_rate_per_s": {"ωB97M-V": -3.0, "PBE0-D3(BJ)": -2.2, "r²SCAN-D4": -2.1, "ωB97M(2)": -3.1, "CCSD(T)": -3.2}, "spread_across_methods_in_powers_of_ten": 1.1, "in_ωB97M-V": {"set_by": "the saddle", "ΔH_kJ_per_mol": 63, "log10_of_the_prefactor_of_exp(−ΔH/RT)_per_s": 2.7}}, "400 °C": {"log10_of_the_rate_per_s": {"ωB97M-V": -2.1, "PBE0-D3(BJ)": -1.4, "r²SCAN-D4": -1.3, "ωB97M(2)": -2.2, "CCSD(T)": -2.3}, "spread_across_methods_in_powers_of_ten": 1.0, "in_ωB97M-V": {"set_by": "the saddle", "ΔH_kJ_per_mol": 64, "log10_of_the_prefactor_of_exp(−ΔH/RT)_per_s": 2.8}}}, "species": [{"species": "WO2Cl2", "name": "dichlorodioxotungsten", "formula": "Cl2O2W", "spin": "singlet", "starts_relaxed": {"by the learned potential": 16, "by DFT, until clearly higher": 3}, "in_PBE0-D3(BJ)": {"bonds_to_the_centre": [{"ligand": "O", "count": 2, "distances_Å": {"W–O": 1.687}, "bond_order": 1.84, "relaxed_force_constant_N_per_m": 936, "ligand's_intrinsic_charge_e": -0.53}, {"ligand": "Cl", "count": 2, "distances_Å": {"W–Cl": 2.245}, "bond_order": 0.9, "relaxed_force_constant_N_per_m": 306, "ligand's_intrinsic_charge_e": -0.31}], "angles_degrees": {"Cl–W–Cl": [113], "Cl–W–O": [109], "O–W–O": [107]}, "centre's_charge_e": {"intrinsic": 1.67, "Bader": 2.7}, "dipole_moment_D": 1.99, "highest_filled_level_eV": -9.7, "orbital_gap_eV": 6.4, "zero_point_energy_kJ_per_mol": 24.3, "entropy_at_298_K_J_per_mol_K": 344, "strongest_harmonic_infrared_bands_[cm⁻¹,km/mol]": [[168, 3], [236, 7], [433, 118], [1026, 164], [1073, 91]], "atoms_Å": "W 0.000 0.000 0.000; O -0.208 1.270 -1.090; O -0.888 0.390 1.380; Cl 2.172 -0.157 0.544; Cl -0.824 -1.885 -0.900"}}, {"species": "NH3", "name": "ammonia", "formula": "H3N", "smiles": "N", "spin": "singlet"}, {"species": "WO2Cl(NH2)", "name": "amidochlorodioxotungsten", "formula": "H2ClNO2W", "spin": "singlet", "starts_relaxed": {"by the learned potential": 24, "by DFT, until clearly higher": 3}, "in_PBE0-D3(BJ)": {"bonds_to_the_centre": [{"ligand": "O", "count": 2, "distances_Å": {"W–O": 1.696}, "bond_order": 1.8, "relaxed_force_constant_N_per_m": 903, "ligand's_intrinsic_charge_e": -0.58}, {"ligand": "Cl", "count": 1, "distances_Å": {"W–Cl": 2.268}, "bond_order": 0.83, "relaxed_force_constant_N_per_m": 284, "ligand's_intrinsic_charge_e": -0.36}, {"ligand": "NH2", "count": 1, "distances_Å": {"W–N": 1.919}, "bond_order": 1.06, "relaxed_force_constant_N_per_m": 443, "ligand's_intrinsic_charge_e": -0.22}], "angles_degrees": {"Cl–W–N": [111], "Cl–W–O": [110], "N–W–O": [108], "O–W–O": [110]}, "centre's_charge_e": {"intrinsic": 1.75, "Bader": 2.76}, "dipole_moment_D": 4.08, "highest_filled_level_eV": -8.97, "orbital_gap_eV": 6.93, "zero_point_energy_kJ_per_mol": 88.3, "entropy_at_298_K_J_per_mol_K": 348, "strongest_harmonic_infrared_bands_[cm⁻¹,km/mol]": [[515, 177], [733, 78], [1015, 202], [1060, 82], [3582, 121]], "atoms_Å": "W 0.000 0.000 0.000; O -0.387 -1.116 -1.217; O 0.290 1.529 -0.674; Cl -1.703 0.130 1.493; N 1.619 -0.589 0.845; H 2.348 0.040 1.150; H 1.942 -1.545 0.824"}}, {"species": "HCl", "name": "hydrogen chloride", "formula": "HCl", "smiles": "Cl", "spin": "singlet"}], "run_times": ["search over shapes, conformers and spins, with the learned potential OrbMol-v2, 4 runs (2 to 7 atoms): 9 to 24 s each on 4 vCPUs (AMD EPYC, Intel Xeon).", "PBE0-D3(BJ) relaxations and vibrations, in the DFT code, 4 runs (2 to 7 atoms): 4 to 466 s each on 4 vCPUs (AMD EPYC).", "single points in four functionals, with PBE0's charges and bond orders, in the DFT code, 4 runs (2 to 7 atoms): 8 to 75 s each on 4 vCPUs (AMD EPYC).", "PBE0 single points without and with spin–orbit coupling, in the DFT code, 5 runs (2 to 9 atoms): 3 to 12 s each on 4 vCPUs (AMD EPYC).", "CCSD(T) in a triple-zeta basis, and MP2 in a quadruple-zeta one, in the DFT code, 3 runs (5 to 9 atoms): 21 to 112 s each on 16 vCPUs (AMD EPYC).", "CCSD(T) in a triple-zeta basis, and MP2 in a quadruple-zeta one, in the DFT code, 2 runs (2 to 4 atoms): 3 s each on 4 vCPUs (AMD EPYC).", "search for the saddle point, with the learned potential OrbMol-v2 (9 atoms): 148 s on 4 vCPUs (AMD EPYC).", "PBE0-D3(BJ) saddle search and vibrations, in the DFT code (9 atoms): 513 s on 8 vCPUs (AMD EPYC).", "single points in four functionals, with PBE0's charges and bond orders, in the DFT code (9 atoms): 81 s on 8 vCPUs (AMD EPYC)."]}